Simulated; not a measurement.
{"formula": "Al2SiTe", "space_group": "I-42d", "property": "point defect", "of": {"defect": "Al vacancy"}, "method": {"name": "r²SCAN+rVV10 supercell at one k-point, searched from several starting structures in PBEsol, corrected for its size, and set against HSE06's band edges", "program": "VASP 6.6.1, with our DFT code for the band edges and the permittivity, and pydefect 0.10.1 for the correction"}, "notes": ["Charges from +1 to −3 were calculated, in a supercell of 48 atoms whose images lie 11.1 Å apart. There, at one mean-value k-point, away from Γ, VASP relaxed 25 defect structures with PBEsol, and then, with r²SCAN+rVV10, the best at each charge that the defect held. A relaxation stops, often at its first step in the second functional, once it is predicted to gain under 4 meV more in the first or 8 meV in the second, and that gain is counted. One that runs out of steps may have up to 50 meV left. The size correction (after Kumagai and Oba) uses a static permittivity of 11.5 to 12.1 by axis.", "At a charge of −1 or above, the vacancy's holes can bond the anions around it in many ways. So further starting structures brought those anions together, or moved one towards the empty site. The most promising new structures, if any, were also relaxed in r²SCAN+rVV10, and count where it finds them clearly lower. A still lower one isn't ruled out.", "The remaining notes are on the crystal's structure and ground state.", "The gap in r²SCAN+rVV10 is typically 20 to 30% too narrow, by our tests.", "With spin–orbit coupling a gap in r²SCAN+rVV10 is usually too narrow, so it needn't be nearer the real one than the gap without."], "caution": "Some of these results are doubtful; see the notes after them.", "structure": {"cell": {"a": 5.941, "c": 11.883}, "sites": [["Al", "8d", 0.2047, 0.25, 0.125], ["Si", "4a", 0, 0, 0], ["Te", "4b", 0, 0, 0.5]], "relaxed_in": "r²SCAN+rVV10", "starting_structure": "a calculated one from the Alexandria database"}, "values": {"host_band_gap_eV": 1.58, "stable_charges": [1, -1, -2], "transition_levels": [{"charges": "+1/-1", "above_valence_band_eV": 0.44, "below_conduction_band_eV": 1.14}, {"charges": "-1/-2", "above_valence_band_eV": 1.23, "below_conduction_band_eV": 0.35}], "formation_energy_with_fermi_level_at_valence_band_top_eV": {"+1": 2.38, "0": 3.07, "-1": 3.26, "-2": 4.5, "-3": 6.43}, "formation_energy_with_fermi_level_in_mid_gap_eV": 2.47, "growth_for_these_energies": {"favours_the_defect": "most", "chemical_potentials_from_elements_at_0_K_eV": {"Al": 0.0}, "in_equilibrium_with": ["the phases into which the crystal would decompose, in its place", "elemental Al"]}, "unpaired_electrons": {"+1": 0, "-1": 0, "-2": 1}, "capture_of_a_carrier": {"charge_before": 1, "captures": "electron", "zero_phonon_line_eV": 0.89, "relaxation_energy_eV": 0.62, "mean_phonon_energy_meV": 9, "huang_rhys_factor": 66.4, "classical_barrier_to_nonradiative_capture_eV": 0.03, "emission_peak_if_radiative_eV": null, "emission_width_at_300_K_eV": null}}, "ground_state": {"method": "r²SCAN+rVV10", "program": "our DFT code", "energy_above_hull_meV_per_atom": 41, "magnetic_order": "none"}, "notes_on_the_results": {"notes": ["Aligned by the mean electrostatic potential, HSE06's valence-band top lies 0.24 eV below r²SCAN+rVV10's, and its conduction-band bottom 0.11 eV above r²SCAN+rVV10's, whose gap is 1.22 eV with the supercell's settings. These values leave out spin–orbit coupling, which narrows the ground state's gap by 0.12 eV. Unless it is said below, a deep level stays put while those edges move, so its depth changes by that edge's shift.", "The level (+1/−1) takes more than one electron at once (negative U), and there the charge 0 lies 0.25 eV higher.", "At a charge of −2, with one unpaired electron and 59% of the atoms' spin on two Si, its 2 nearest Si (at first 2.43 Å away) move about 0.4 Å inwards, and its 2 nearest Te (at first 2.74 Å away) move about 0.1 Å inwards. At a charge of −1, its 2 nearest Si (at first 2.43 Å away) move about 0.55 Å inwards, and its 2 nearest Te (at first 2.74 Å away) move about 0.05 Å inwards. At a charge of +1, one Te atom nearby moves 1.8 Å towards the site, and then has 2 Si at 2.65 to 2.69 Å and 1 Al at 2.94 Å.", "These energies put the crystal 41 meV per atom above its competing phases of other formulas, so it is taken as level with them, which narrows the chemical potentials' range or fixes them.", "At a charge of +1 the defect can capture an electron from the conduction-band bottom, which frees 0.89 eV. The atoms then move, by 11.4 amu^½ Å in mass-weighted distance, and give 0.62 eV to phonons, so the emission peaks at 0.27 eV. Of that relaxation, 0.03 eV is the correction for the cell's size, mostly for the ions' polarisation beyond it. The motion and its forces are only those within the cell. By the forces that set off that motion, the phonons' mean energy is 9 meV, and so the Huang–Rhys factor is 66. That makes the band 0.18 eV wide at half its height in the cold, and 0.42 eV at 300 K. The two states' parabolas cross 0.03 eV up, which is the classical barrier to capture without light. Any error in HSE06's gap passes into these energies. This capture is at the level (+1/0), 0.69 eV above the valence-band top and 0.89 eV below the conduction-band bottom. That isn't among the levels above, since the state at a charge of 0 misses being stable by 0.25 eV where it comes nearest. In that state, with one unpaired electron and 66% of the atoms' spin on one Si, one Te atom nearby moves 1.1 Å towards the site, and then has 2 Al at 2.77 to 2.81 Å and 1 Si at 2.79 Å. Stiff modes rule the phonons' mean energy, so the Huang–Rhys factor is a lower bound. By these energies so much of what the capture frees goes to phonons that it would hardly give light, so its peak and width are only for information. In our tests in GaN, this method's emission peaks were 0.15 to 0.9 eV too low.", "At a charge of −3, where it isn't stable, the last carriers may be the band's own, which only so small a cell holds near the defect. The size correction reaches 1.7 eV, so the energy at a charge of −3 is less sure. Only the nearest neighbours are listed, so longer bonds may be left out."], "on_the_method": {"known_error": "This sort of defect wasn't checked systematically, but donors' levels deeper than 0.1 eV were 0.4 eV from measured ones on average, and anion vacancies' 0.6 eV; formation energies were 0.5 eV off for Schottky and Frenkel pairs, nearly all in halides, and a like calculation of neutral oxygen vacancies was 0.8 eV off."}}, "run_times": {"this_property": ["Our DFT code, r²SCAN single point, 2 runs (8 atoms): 4 s (75 k-points) and 9 s (200 k-points) on 4 vCPUs.", "Our DFT code, r²SCAN single point with band energies, 3 runs (8 atoms, 75 k-points): from 5 s (bands at 6 k-points) to 8 s (bands at 22 k-points) on 4 vCPUs, summing to 20 s.", "Our DFT code, HSE06 single point with band energies (8 atoms, 75 k-points, bands at 3 k-points): 58 s on 16 vCPUs (AMD EPYC).", "Our DFT code, r²SCAN single point with band energies (8 atoms, 5×5×5 k-mesh, bands at 4 k-points): 7 s on 4 vCPUs (AMD EPYC).", "Our DFT code, r²SCAN DFPT Γ-point phonons, permittivity and Born charges with their ground state (8 atoms, 147 k-points, 8×8×8 k-mesh for the density and further k-points of its own for the field's response): 28 s on 16 vCPUs (AMD EPYC).", "pydefect, finite-size charge corrections, 31 runs: 2 to 3 s each on 4 vCPUs, summing to 69 s.", "Its runs, timed or not, include those on the perfect crystal, and any on an element, but not those behind its hull of competing phases."]}}